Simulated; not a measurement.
{"material": "HfIr₃ on InGaAs₂(001)", "family": "metallic compounds on III–V and II–VI semiconductors", "design": {"semiconductor": "InGaAs2", "face": "(001)", "contact": "HfIr3"}, "name": "HfIr₃ on InGaAs₂(001)", "semiconductor": "InGaAs2", "semiconductor_face": "(001)", "contact": "HfIr3", "contact_structure": "relaxed from COD 1522740", "contact_space_group": "Pm-3m", "spin": "none, so any magnetic order is left out", "terminating_element": null, "segregated_element": null, "method": "Periodic cells of alternating semiconductor and contact, each with two interfaces and its own orientation of the contact, which takes the strain. The learned potential PET-MAD chose each cell's endings and arrangement. Our DFT code then relaxed all but the semiconductor's middle in r²SCAN (PAW, 480 eV). A barrier joins r²SCAN's Fermi level to the bulk's HSE06 band edges through the electrostatic potential in that middle, with spin–orbit coupling in the valence edge. It and the interface energy are means of the cell's two interfaces. The interface energy is against the bulk semiconductor and the strained contact, whose strain energy is the learned potential's, at the chemical potentials given, which are in the middle of any range that is left free, and against the pure element for any added atoms. That with no reservoir has each cell at the potentials that favour it least, of those that the two crystals allow with the difference between the two mixed elements held as given. A relaxation has settled once its forces are under 0.12 eV/Å and the next step promises under 0.03 eV, or once they are under 0.35 eV/Å and two steps have gained under 0.03 eV.", "check_against_measurements": {"summary": "This method failed its comparison with measurements on such contacts. Against 47 published barriers of cleanly laid contacts on III–V crystals, nearly all pure metals and two on an antimony-covered face, it was 0.30 eV off (root mean square), and 0.19 eV too low on average. The difference between two contacts on one crystal was 0.22 eV off, which is worse than the 0.17 eV of predicting none, though the difference between two semiconductors under one metal did beat that. These compounds, the ordered alloys and interface energies are unchecked. So these values are this method's, and aren't known to be a real contact's.", "properties": {}}, "notes": ["arsenic's chemical potential is against its layers as r²SCAN relaxed them, which lie much further apart than in grey arsenic", "every interface is clean and at 0 K; the search lets the outer 3 to 4 Å of each crystal mix, which for a reactive metal can take up most or all of the contact, as that may be only 11 Å thick", "the search is short and can miss the lowest arrangement, and the barriers have no image lowering or band bending", "the k-mesh is shifted to leave out the zone's centre, so states at a band's very edge aren't sampled; a negative barrier means that the Fermi level lies in the band, and its size is rough", "VASP supplied the band edges' small steps from the k-mesh to the true extrema, and the spin–orbit shift", "the two mixed elements' chemical potentials differ as the energies of formation of InAs and GaAs do, or as nearly as the contact allows", "InGaAs₂ is an ordered crystal, which stands for the alloy with equal parts"], "caution": "Some of these results are doubtful; see the notes after them.", "electron_barrier_eV": 0.11, "hole_barrier_eV": 0.41, "hse06_band_gap_eV": 0.52, "interface_energy_J_per_m2": 0.79, "interface_energy_with_no_reservoir_J_per_m2": 1.14, "values_are": "means over the cells", "cells_without_a_result": 0, "barrier_standard_error_eV": 0.15, "barrier_standard_error_is": "from the difference between a cell's two interfaces", "chemical_potentials_against_the_elements_eV": {"In": -0.36, "Ga": -0.49, "As": -0.36, "Hf": -1.7, "Ir": -0.57}, "cells": [{"contact_face": "(110)", "contact_strains_percent": [5.4, -0.7], "area_angstrom2": 69.0, "formula": "As37Ga16Hf15In16Ir40", "electron_barrier_eV": 0.14, "hole_barrier_eV": 0.38, "interface_energy_J_per_m2": 0.79, "rough_electron_barriers_at_the_semiconductors_upper_and_lower_faces_from_the_field_in_its_middle_eV": [0.38, -0.1], "k_mesh": [4, 2, 1], "largest_force_eV_per_angstrom": 0.096, "relaxation_settled": true, "thickest_mixed_layer_angstrom": 0.4, "contact_atoms": 55, "contact_atoms_over_3.6_angstrom_from_the_semiconductors": 30, "structure_from_the_learned_potential": {"lattice_angstrom": [[4.154, 4.154, 0.0], [-8.308, 8.308, 0.0], [-0.486, 1.977, 37.821]], "species": ["Hf", "Hf", "Hf", "Ir", "Ir", "Ir", "Ir", "Ir", "Ir", "Ir", "Ir", "Ir", "Hf", "Hf", "Hf", "Ir", "Ir", "Ir", "As", "As", "As", "As", "As", "As", "In", "In", "In", "In", "As", "As", "As", "As", "Ga", "Ga", "Ga", "Ga", "As", "As", "As", "As", "In", "In", "In", "In", "As", "As", "As", "As", "Ga", "Ga", "Ga", "Ga", "As", "As", "As", "As", "In", "In", "In", "In", "As", "As", "As", "As", "Ga", "Ga", "Ga", "Ga", "As", "As", "As", "As", "In", "In", "In", "In", "As", "As", "As", "As", "Ga", "Ga", "Ga", "Ir", "Ga", "As", "As", "As", "Ir", "Ir", "Ir", "Hf", "Hf", "Hf", "Ir", "Ir", "Ir", "Ir", "Ir", "Ir", "Ir", "Ir", "Ir", "Hf", "Hf", "Hf", "Ir", "Ir", "Ir", "Ir", "Ir", "Ir", "Hf", "Hf", "Hf", "Ir", "Ir", "Ir", "Ir", "Ir", "Ir", "Ir", "Ir", "Ir"], "cartesian_positions_angstrom": [[-6.229, 8.316, -16.577], [-0.685, 2.775, -16.564], [-3.46, 5.554, -16.561], [-4.147, 10.392, -16.532], [1.389, 4.857, -16.522], [-1.375, 7.619, -16.525], [-1.755, 10.008, -15.172], [1.768, 2.47, -15.167], [3.772, 4.482, -15.159], [-3.759, 7.997, -15.155], [1.043, 7.263, -15.145], [-1.029, 5.215, -15.147], [-4.149, 10.396, -13.923], [-1.34, 7.617, -13.896], [1.35, 4.866, -13.894], [-6.226, 8.317, -13.749], [-0.69, 2.771, -13.701], [-3.454, 5.555, -13.701], [1.58, 2.22, -12.634], [-5.722, 6.107, -12.637], [-0.219, 0.45, -12.593], [-3.925, 7.882, -12.591], [-1.197, 5.093, -12.484], [-2.956, 3.228, -12.476], [1.956, 5.788, -10.19], [-1.951, 6.684, -10.183], [-1.997, 9.567, -10.07], [2.002, 2.905, -10.06], [-4.15, 10.391, -8.781], [-4.08, 6.194, -8.69], [-0.072, 2.124, -8.688], [0.004, 6.237, -8.526], [0.038, 8.334, -7.231], [-4.204, 8.312, -7.345], [0.055, 0.006, -7.343], [-0.033, 4.142, -7.232], [-2.103, 8.323, -5.95], [-6.228, 8.308, -5.934], [2.109, 4.14, -5.95], [-2.074, 4.154, -5.868], [-2.077, 6.231, -4.323], [-6.231, 6.231, -4.323], [2.077, 2.077, -4.323], [2.077, 6.231, -4.323], [0.0, 6.231, -2.726], [-4.154, 6.231, -2.726], [-4.154, 10.385, -2.726], [0.0, 2.077, -2.726], [0.0, 8.308, -1.363], [-4.154, 8.308, -1.363], [0.0, 0.0, -1.363], [0.0, 4.154, -1.363], [-2.077, 8.308, 0.0], [-6.231, 8.308, 0.0], [2.077, 4.154, 0.0], [-2.077, 4.154, 0.0], [-2.077, 6.231, 1.597], [-6.231, 6.231, 1.597], [2.077, 2.077, 1.597], [2.077, 6.231, 1.597], [0.0, 6.231, 3.195], [-4.154, 6.231, 3.195], [-4.154, 10.385, 3.195], [0.0, 2.077, 3.195], [0.0, 8.308, 4.557], [-4.154, 8.308, 4.557], [0.0, 0.0, 4.557], [0.0, 4.154, 4.557], [-2.054, 8.305, 5.918], [-6.265, 8.399, 5.906], [2.058, 4.171, 5.965], [-2.051, 4.124, 5.922], [-6.156, 6.308, 7.422], [-1.918, 6.202, 7.505], [1.93, 6.249, 7.586], [1.961, 2.117, 7.61], [-4.122, 9.934, 8.972], [-4.068, 6.339, 8.985], [-0.155, 1.826, 9.269], [0.008, 6.103, 9.325], [-0.475, 8.37, 10.076], [-3.917, 12.062, 10.12], [-2.972, 8.045, 10.542], [-4.29, 10.03, 11.547], [-0.56, 2.549, 11.634], [-6.028, 8.311, 11.741], [1.146, 4.305, 11.871], [-3.193, 5.402, 11.925], [-3.965, 7.504, 12.907], [-1.138, 4.726, 12.963], [1.596, 2.009, 12.996], [-1.924, 9.525, 12.99], [0.833, 6.851, 13.064], [3.709, 4.031, 13.091], [-0.859, 2.306, 14.311], [-1.54, 7.154, 14.328], [-4.253, 9.955, 14.33], [-6.367, 7.831, 14.337], [-3.629, 5.08, 14.374], [1.312, 4.479, 14.391], [-1.858, 9.602, 15.703], [0.901, 6.846, 15.72], [3.691, 4.056, 15.742], [-1.169, 4.744, 15.759], [1.597, 1.979, 15.756], [-3.945, 7.54, 15.77], [-1.513, 7.18, 17.116], [-4.291, 9.943, 17.12], [1.249, 4.402, 17.137], [-3.59, 5.11, 17.139], [-6.361, 7.863, 17.118], [-0.831, 2.325, 17.101], [-1.866, 9.598, 18.495], [3.673, 4.064, 18.504], [0.902, 6.837, 18.505], [-3.939, 7.522, 18.515], [1.599, 1.982, 18.506], [-1.169, 4.751, 18.51], [-3.594, 5.104, 19.916], [-6.359, 7.866, 19.895], [-0.826, 2.335, 19.886], [-1.521, 7.171, 19.902], [-4.287, 9.942, 19.897], [1.25, 4.409, 19.906]]}, "structure_relaxed_in_r2scan": {"lattice_angstrom": [[4.154, 4.154, 0.0], [-8.308, 8.308, 0.0], [-0.481, 1.965, 37.84]], "species": ["Hf", "Hf", "Hf", "Ir", "Ir", "Ir", "Ir", "Ir", "Ir", "Ir", "Ir", "Ir", "Hf", "Hf", "Hf", "Ir", "Ir", "Ir", "As", "As", "As", "As", "As", "As", "In", "In", "In", "In", "As", "As", "As", "As", "Ga", "Ga", "Ga", "Ga", "As", "As", "As", "As", "In", "In", "In", "In", "As", "As", "As", "As", "Ga", "Ga", "Ga", "Ga", "As", "As", "As", "As", "In", "In", "In", "In", "As", "As", "As", "As", "Ga", "Ga", "Ga", "Ga", "As", "As", "As", "As", "In", "In", "In", "In", "As", "As", "As", "As", "Ga", "Ga", "Ga", "Ir", "Ga", "As", "As", "As", "Ir", "Ir", "Ir", "Hf", "Hf", "Hf", "Ir", "Ir", "Ir", "Ir", "Ir", "Ir", "Ir", "Ir", "Ir", "Hf", "Hf", "Hf", "Ir", "Ir", "Ir", "Ir", "Ir", "Ir", "Hf", "Hf", "Hf", "Ir", "Ir", "Ir", "Ir", "Ir", "Ir", "Ir", "Ir", "Ir"], "cartesian_positions_angstrom": [[-6.228, 8.31, -16.621], [-0.686, 2.776, -16.601], [-3.457, 5.535, -16.601], [-4.147, 10.385, -16.563], [1.388, 4.862, -16.548], [-1.377, 7.603, -16.551], [-1.73, 10.031, -15.193], [1.74, 2.433, -15.186], [3.8, 4.504, -15.174], [-3.791, 7.96, -15.176], [1.059, 7.273, -15.14], [-1.049, 5.192, -15.143], [-4.149, 10.385, -13.968], [-1.365, 7.617, -13.944], [1.374, 4.848, -13.94], [-6.227, 8.307, -13.785], [-0.674, 2.764, -13.723], [-3.47, 5.547, -13.722], [1.601, 2.237, -12.664], [-5.747, 6.068, -12.667], [-0.205, 0.426, -12.641], [-3.942, 7.882, -12.643], [-1.174, 5.093, -12.538], [-2.969, 3.22, -12.536], [1.956, 5.738, -10.169], [-1.951, 6.721, -10.172], [-1.994, 9.571, -10.048], [2.001, 2.888, -10.047], [-4.151, 10.384, -8.762], [-4.078, 6.198, -8.674], [-0.071, 2.11, -8.674], [0.002, 6.231, -8.511], [0.034, 8.333, -7.23], [-4.201, 8.312, -7.335], [0.051, -0.006, -7.335], [-0.03, 4.13, -7.23], [-2.104, 8.323, -5.943], [-6.23, 8.309, -5.932], [2.108, 4.141, -5.943], [-2.075, 4.154, -5.872], [-2.077, 6.231, -4.323], [-6.231, 6.231, -4.323], [2.077, 2.077, -4.323], [2.077, 6.231, -4.323], [0.0, 6.231, -2.726], [-4.154, 6.231, -2.726], [-4.154, 10.385, -2.726], [0.0, 2.077, -2.726], [0.0, 8.308, -1.363], [-4.154, 8.308, -1.363], [0.0, 0.0, -1.363], [0.0, 4.154, -1.363], [-2.077, 8.308, 0.0], [-6.231, 8.308, 0.0], [2.077, 4.154, 0.0], [-2.077, 4.154, 0.0], [-2.077, 6.231, 1.597], [-6.231, 6.231, 1.597], [2.077, 2.077, 1.597], [2.077, 6.231, 1.597], [0.0, 6.231, 3.195], [-4.154, 6.231, 3.195], [-4.154, 10.385, 3.195], [0.0, 2.077, 3.195], [0.0, 8.308, 4.557], [-4.154, 8.308, 4.557], [0.0, 0.0, 4.557], [0.0, 4.154, 4.557], [-2.057, 8.325, 5.902], [-6.265, 8.42, 5.897], [2.06, 4.179, 5.958], [-2.053, 4.132, 5.908], [-6.144, 6.329, 7.417], [-1.921, 6.212, 7.487], [1.937, 6.26, 7.59], [1.96, 2.129, 7.622], [-4.106, 9.974, 8.954], [-4.064, 6.361, 8.987], [-0.152, 1.873, 9.291], [-0.011, 6.13, 9.287], [-0.477, 8.392, 10.102], [-4.064, 12.082, 10.121], [-2.983, 8.051, 10.55], [-4.31, 9.995, 11.521], [-0.603, 2.528, 11.688], [-6.044, 8.263, 11.829], [1.144, 4.3, 11.861], [-3.176, 5.369, 11.943], [-3.936, 7.488, 12.927], [-1.124, 4.709, 12.996], [1.608, 2.013, 13.018], [-1.908, 9.496, 12.992], [0.853, 6.83, 13.075], [3.687, 4.023, 13.08], [-0.822, 2.298, 14.333], [-1.524, 7.144, 14.318], [-4.254, 9.93, 14.31], [-6.37, 7.82, 14.324], [-3.617, 5.073, 14.369], [1.294, 4.443, 14.397], [-1.848, 9.595, 15.723], [0.911, 6.824, 15.74], [3.697, 4.05, 15.753], [-1.172, 4.732, 15.762], [1.617, 1.96, 15.751], [-3.928, 7.523, 15.759], [-1.507, 7.163, 17.114], [-4.273, 9.933, 17.114], [1.244, 4.382, 17.136], [-3.592, 5.093, 17.135], [-6.358, 7.84, 17.115], [-0.814, 2.318, 17.109], [-1.854, 9.58, 18.496], [3.678, 4.045, 18.5], [0.908, 6.816, 18.504], [-3.936, 7.51, 18.499], [1.609, 1.97, 18.496], [-1.174, 4.731, 18.504], [-3.572, 5.101, 19.908], [-6.344, 7.862, 19.887], [-0.816, 2.328, 19.886], [-1.536, 7.143, 19.899], [-4.294, 9.907, 19.887], [1.244, 4.382, 19.896]]}}, {"contact_face": "(111)", "contact_strains_percent": [5.4, 1.4], "area_angstrom2": 86.3, "formula": "As40Ga18Hf18In20Ir54", "electron_barrier_eV": 0.14, "hole_barrier_eV": 0.38, "interface_energy_J_per_m2": 0.99, "rough_electron_barriers_at_the_semiconductors_upper_and_lower_faces_from_the_field_in_its_middle_eV": [0.07, 0.22], "depth_of_the_deepest_atom_whose_bonding_differs_from_the_bulks_angstrom": 4.3, "k_mesh": [6, 2, 1], "largest_force_eV_per_angstrom": 0.058, "relaxation_settled": true, "thickest_mixed_layer_angstrom": 0.6, "contact_atoms": 72, "contact_atoms_over_3.6_angstrom_from_the_semiconductors": 44, "structure_from_the_learned_potential": {"lattice_angstrom": [[4.154, 4.154, 0.0], [-12.462, 8.308, 0.0], [1.776, -1.835, 36.481]], "species": ["Hf", "Ir", "Hf", "Hf", "Ir", "Ir", "Ir", "Ir", "Ir", "Ir", "Ir", "Ir", "As", "Hf", "Hf", "Ir", "Hf", "Ir", "Ir", "Ir", "Ir", "Ir", "Ir", "Ir", "As", "As", "As", "As", "In", "In", "In", "In", "As", "As", "As", "As", "As", "In", "Ga", "Ga", "Ga", "Ga", "Ga", "As", "As", "As", "As", "As", "In", "In", "In", "In", "In", "As", "As", "As", "As", "As", "Ga", "Ga", "Ga", "Ga", "Ga", "As", "As", "As", "As", "As", "In", "In", "In", "In", "In", "As", "As", "As", "As", "As", "Ga", "Ga", "Ga", "Ga", "Ga", "As", "As", "As", "As", "As", "In", "In", "In", "In", "In", "As", "Ir", "As", "Ga", "As", "As", "Ga", "As", "Ga", "Ir", "Ir", "Hf", "Ir", "Ir", "Ir", "Ir", "Ir", "Hf", "Hf", "Ir", "Ir", "Ir", "Ir", "Ir", "Ir", "Ir", "Ir", "Ir", "Ir", "Ir", "Hf", "Hf", "Hf", "Hf", "Hf", "Hf", "Ir", "Ir", "Ir", "Ir", "Ir", "Ir", "Ir", "Ir", "Ir", "Hf", "Hf", "Hf", "Ir", "Ir", "Ir", "Ir", "Ir", "Ir", "Ir", "Ir", "Ir"], "cartesian_positions_angstrom": [[0.773, 4.496, -15.647], [-8.239, 9.319, -15.641], [-4.818, 5.831, -15.596], [-10.331, 7.257, -15.65], [-6.855, 3.782, -15.598], [1.421, 1.701, -15.642], [-0.613, -0.333, -15.648], [-1.293, 2.413, -15.624], [-5.52, 8.614, -15.621], [-4.141, 3.073, -15.6], [-7.526, 6.596, -15.603], [-2.059, 5.154, -15.597], [-4.152, 7.998, -13.488], [-1.565, 6.687, -13.436], [-7.135, 8.204, -13.45], [-9.827, 8.955, -13.379], [-0.163, 1.226, -13.491], [1.976, 3.274, -13.407], [-7.83, 10.944, -13.372], [-6.451, 5.473, -13.262], [-2.894, 1.909, -13.366], [-0.881, 3.931, -13.342], [-3.673, 4.477, -13.295], [-9.182, 6.154, -13.403], [-10.37, 7.375, -11.679], [0.863, 4.39, -11.638], [-5.221, 4.48, -11.413], [-2.195, 4.486, -11.403], [-9.497, 10.424, -11.126], [-6.428, 6.79, -10.618], [-2.045, 6.631, -9.874], [-6.163, 9.599, -9.851], [0.27, 2.036, -8.929], [-4.323, 6.359, -8.66], [0.027, 6.261, -8.4], [-8.423, 10.327, -8.707], [-8.14, 6.143, -8.641], [-2.104, 2.203, -9.998], [-8.424, 8.241, -7.314], [-4.115, 4.278, -7.228], [-4.117, 8.292, -7.181], [-0.023, 0.061, -7.419], [0.033, 3.994, -7.323], [-10.46, 8.287, -5.942], [-6.194, 4.164, -5.872], [-6.285, 8.326, -5.937], [2.102, 4.138, -5.954], [-2.026, 4.158, -5.919], [-6.231, 10.385, -4.323], [-2.077, 6.231, -4.323], [-6.231, 6.231, -4.323], [-10.385, 10.385, -4.323], [-2.077, 2.077, -4.323], [-8.308, 6.231, -2.726], [0.0, 6.231, -2.726], [-4.154, 6.231, -2.726], [-8.308, 10.385, -2.726], [0.0, 2.077, -2.726], [-8.308, 8.308, -1.363], [-4.154, 4.154, -1.363], [-4.154, 8.308, -1.363], [0.0, 0.0, -1.363], [0.0, 4.154, -1.363], [-10.385, 8.308, 0.0], [-6.231, 4.154, 0.0], [-6.231, 8.308, 0.0], [2.077, 4.154, 0.0], [-2.077, 4.154, 0.0], [-6.231, 10.385, 1.597], [-2.077, 6.231, 1.597], [-6.231, 6.231, 1.597], [-10.385, 10.385, 1.597], [-2.077, 2.077, 1.597], [-8.308, 6.231, 3.195], [0.0, 6.231, 3.195], [-4.154, 6.231, 3.195], [-8.308, 10.385, 3.195], [0.0, 2.077, 3.195], [-8.308, 8.308, 4.557], [-4.154, 4.154, 4.557], [-4.154, 8.308, 4.557], [0.0, 0.0, 4.557], [0.0, 4.154, 4.557], [-10.396, 8.278, 5.895], [-6.278, 4.027, 5.993], [-6.191, 8.313, 5.852], [2.09, 4.211, 5.976], [-2.112, 4.137, 6.04], [-5.586, 10.348, 7.349], [-6.341, 6.228, 7.4], [-10.222, 10.351, 7.458], [-3.14, 6.153, 7.578], [-2.206, 2.064, 7.826], [-8.066, 9.164, 8.853], [-8.143, 6.778, 9.441], [-11.984, 8.988, 9.737], [-6.606, 10.97, 9.823], [-3.61, 8.58, 9.926], [0.312, 5.015, 9.966], [-5.51, 6.544, 9.99], [-3.071, 4.161, 10.059], [-9.955, 10.932, 10.062], [-1.39, 4.581, 11.771], [-3.545, 2.455, 11.784], [-7.689, 8.663, 11.818], [-8.282, 11.511, 11.854], [-4.258, 5.274, 11.851], [1.295, 3.884, 11.865], [-10.508, 9.314, 11.897], [-7.003, 5.896, 11.906], [-2.126, 7.305, 11.966], [-0.783, 1.796, 11.966], [-4.911, 7.99, 11.94], [-9.661, 6.625, 11.944], [-7.22, 10.274, 14.08], [-9.244, 8.259, 14.087], [-5.838, 4.744, 14.119], [-0.29, 3.381, 14.113], [-3.736, 6.842, 14.12], [-0.973, 6.16, 14.128], [1.788, 5.473, 14.122], [-6.544, 7.544, 14.12], [-12.081, 8.928, 14.128], [-9.959, 10.978, 14.121], [-3.054, 4.096, 14.159], [-4.453, 9.609, 14.199], [0.178, 4.979, 16.401], [-10.888, 7.746, 16.35], [-5.354, 6.361, 16.379], [-1.896, 2.91, 16.369], [-8.817, 9.829, 16.357], [-3.266, 8.435, 16.378], [-2.576, 5.671, 16.372], [2.944, 4.282, 16.354], [-8.117, 7.065, 16.379], [-4.648, 3.595, 16.371], [0.882, 2.215, 16.349], [-6.058, 9.127, 16.373], [-0.73, 1.727, 18.588], [-7.655, 8.667, 18.591], [-2.101, 7.288, 18.601], [1.344, 3.798, 18.623], [-9.722, 6.581, 18.598], [-4.163, 5.194, 18.635], [-3.476, 2.443, 18.646], [-10.42, 9.357, 18.601], [-4.876, 7.965, 18.611], [-1.424, 4.506, 18.659], [-8.333, 11.435, 18.6], [-6.951, 5.891, 18.613]]}, "structure_relaxed_in_r2scan": {"lattice_angstrom": [[4.154, 4.154, 0.0], [-12.462, 8.308, 0.0], [1.795, -1.856, 36.394]], "species": ["Hf", "Ir", "Hf", "Hf", "Ir", "Ir", "Ir", "Ir", "Ir", "Ir", "Ir", "Ir", "As", "Hf", "Hf", "Ir", "Hf", "Ir", "Ir", "Ir", "Ir", "Ir", "Ir", "Ir", "As", "As", "As", "As", "In", "In", "In", "In", "As", "As", "As", "As", "As", "In", "Ga", "Ga", "Ga", "Ga", "Ga", "As", "As", "As", "As", "As", "In", "In", "In", "In", "In", "As", "As", "As", "As", "As", "Ga", "Ga", "Ga", "Ga", "Ga", "As", "As", "As", "As", "As", "In", "In", "In", "In", "In", "As", "As", "As", "As", "As", "Ga", "Ga", "Ga", "Ga", "Ga", "As", "As", "As", "As", "As", "In", "In", "In", "In", "In", "As", "Ir", "As", "Ga", "As", "As", "Ga", "As", "Ga", "Ir", "Ir", "Hf", "Ir", "Ir", "Ir", "Ir", "Ir", "Hf", "Hf", "Ir", "Ir", "Ir", "Ir", "Ir", "Ir", "Ir", "Ir", "Ir", "Ir", "Ir", "Hf", "Hf", "Hf", "Hf", "Hf", "Hf", "Ir", "Ir", "Ir", "Ir", "Ir", "Ir", "Ir", "Ir", "Ir", "Hf", "Hf", "Hf", "Ir", "Ir", "Ir", "Ir", "Ir", "Ir", "Ir", "Ir", "Ir"], "cartesian_positions_angstrom": [[0.759, 4.474, -15.569], [-8.227, 9.298, -15.596], [-4.808, 5.811, -15.545], [-10.333, 7.244, -15.583], [-6.838, 3.763, -15.556], [1.403, 1.676, -15.598], [-0.614, -0.337, -15.599], [-1.309, 2.39, -15.577], [-5.495, 8.625, -15.567], [-4.119, 3.047, -15.543], [-7.543, 6.57, -15.554], [-2.037, 5.145, -15.539], [-4.169, 8.0, -13.494], [-1.511, 6.676, -13.404], [-7.119, 8.174, -13.391], [-9.811, 8.93, -13.359], [-0.16, 1.189, -13.448], [1.964, 3.243, -13.418], [-7.841, 10.904, -13.345], [-6.446, 5.409, -13.237], [-2.855, 1.894, -13.272], [-0.886, 3.907, -13.312], [-3.65, 4.509, -13.288], [-9.185, 6.149, -13.37], [-10.406, 7.368, -11.65], [0.839, 4.304, -11.601], [-5.184, 4.456, -11.398], [-2.197, 4.61, -11.388], [-9.503, 10.423, -11.111], [-6.483, 6.767, -10.622], [-2.039, 6.683, -9.803], [-6.15, 9.554, -9.858], [0.256, 2.032, -8.948], [-4.351, 6.372, -8.66], [0.105, 6.261, -8.45], [-8.405, 10.324, -8.699], [-8.155, 6.154, -8.603], [-2.077, 2.234, -10.196], [-8.437, 8.256, -7.304], [-4.1, 4.264, -7.247], [-4.129, 8.304, -7.166], [-0.037, 0.062, -7.438], [0.032, 3.999, -7.356], [-10.48, 8.295, -5.94], [-6.188, 4.159, -5.879], [-6.294, 8.327, -5.923], [2.096, 4.139, -5.962], [-2.019, 4.165, -5.926], [-6.231, 10.385, -4.323], [-2.077, 6.231, -4.323], [-6.231, 6.231, -4.323], [-10.385, 10.385, -4.323], [-2.077, 2.077, -4.323], [-8.308, 6.231, -2.726], [0.0, 6.231, -2.726], [-4.154, 6.231, -2.726], [-8.308, 10.385, -2.726], [0.0, 2.077, -2.726], [-8.308, 8.308, -1.363], [-4.154, 4.154, -1.363], [-4.154, 8.308, -1.363], [0.0, 0.0, -1.363], [0.0, 4.154, -1.363], [-10.385, 8.308, 0.0], [-6.231, 4.154, 0.0], [-6.231, 8.308, 0.0], [2.077, 4.154, 0.0], [-2.077, 4.154, 0.0], [-6.231, 10.385, 1.597], [-2.077, 6.231, 1.597], [-6.231, 6.231, 1.597], [-10.385, 10.385, 1.597], [-2.077, 2.077, 1.597], [-8.308, 6.231, 3.195], [0.0, 6.231, 3.195], [-4.154, 6.231, 3.195], [-8.308, 10.385, 3.195], [0.0, 2.077, 3.195], [-8.308, 8.308, 4.557], [-4.154, 4.154, 4.557], [-4.154, 8.308, 4.557], [0.0, 0.0, 4.557], [0.0, 4.154, 4.557], [-10.398, 8.291, 5.889], [-6.266, 4.056, 5.994], [-6.196, 8.324, 5.86], [2.1, 4.212, 5.983], [-2.1, 4.162, 6.012], [-5.562, 10.368, 7.353], [-6.35, 6.252, 7.438], [-10.272, 10.347, 7.485], [-3.167, 6.179, 7.541], [-2.256, 2.098, 7.804], [-8.07, 9.2, 8.848], [-8.174, 6.81, 9.473], [-11.98, 9.059, 9.732], [-6.619, 11.022, 9.843], [-3.641, 8.6, 9.943], [0.249, 5.035, 9.996], [-5.53, 6.539, 10.01], [-3.086, 4.112, 10.119], [-9.98, 10.895, 10.09], [-1.409, 4.587, 11.795], [-3.584, 2.436, 11.826], [-7.723, 8.677, 11.795], [-8.326, 11.501, 11.859], [-4.295, 5.273, 11.877], [1.284, 3.888, 11.869], [-10.542, 9.3, 11.912], [-7.047, 5.91, 11.913], [-2.153, 7.324, 11.953], [-0.823, 1.816, 11.925], [-4.936, 7.994, 11.937], [-9.686, 6.639, 11.964], [-7.227, 10.258, 14.058], [-9.238, 8.272, 14.09], [-5.84, 4.741, 14.112], [-0.309, 3.364, 14.087], [-3.737, 6.824, 14.114], [-0.989, 6.163, 14.126], [1.793, 5.479, 14.102], [-6.552, 7.554, 14.119], [-12.1, 8.923, 14.107], [-9.964, 10.979, 14.094], [-3.059, 4.093, 14.13], [-4.446, 9.597, 14.172], [0.182, 4.962, 16.379], [-10.896, 7.732, 16.337], [-5.354, 6.354, 16.361], [-1.893, 2.901, 16.347], [-8.826, 9.823, 16.338], [-3.268, 8.429, 16.357], [-2.574, 5.662, 16.357], [2.945, 4.273, 16.33], [-8.127, 7.037, 16.348], [-4.649, 3.578, 16.356], [0.875, 2.198, 16.317], [-6.044, 9.121, 16.339], [-0.708, 1.702, 18.555], [-7.633, 8.635, 18.553], [-2.078, 7.247, 18.574], [1.363, 3.77, 18.58], [-9.707, 6.555, 18.562], [-4.159, 5.169, 18.597], [-3.452, 2.428, 18.616], [-10.396, 9.348, 18.577], [-4.865, 7.944, 18.586], [-1.426, 4.467, 18.625], [-8.337, 11.391, 18.576], [-6.945, 5.868, 18.583]]}}, {"contact_face": "(210)", "contact_strains_percent": [5.4, -5.8], "area_angstrom2": 69.0, "formula": "As36Ga16Hf16In16Ir44", "electron_barrier_eV": 0.04, "hole_barrier_eV": 0.48, "interface_energy_J_per_m2": 0.59, "rough_electron_barriers_at_the_semiconductors_upper_and_lower_faces_from_the_field_in_its_middle_eV": [0.4, -0.32], "k_mesh": [4, 4, 1], "largest_force_eV_per_angstrom": 0.103, "relaxation_settled": true, "thickest_mixed_layer_angstrom": 0.0, "contact_atoms": 60, "contact_atoms_over_3.6_angstrom_from_the_semiconductors": 32, "structure_from_the_learned_potential": {"lattice_angstrom": [[8.308, 0.0, 0.0], [0.0, 8.308, 0.0], [0.037, 1.86, 38.015]], "species": ["Ir", "Ir", "Ir", "Ir", "Hf", "Hf", "Ir", "Ir", "Ir", "Ir", "Ir", "Ir", "Hf", "Hf", "Ir", "Ir", "As", "As", "As", "As", "In", "In", "In", "In", "As", "As", "As", "As", "Ga", "Ga", "Ga", "Ga", "As", "As", "As", "As", "In", "In", "In", "In", "As", "As", "As", "As", "Ga", "Ga", "Ga", "Ga", "As", "As", "As", "As", "In", "In", "In", "In", "As", "As", "As", "As", "Ga", "Ga", "Ga", "Ga", "As", "As", "As", "As", "In", "In", "In", "In", "As", "As", "As", "As", "Ga", "Ga", "Ga", "Ga", "As", "As", "As", "As", "Ir", "Ir", "Hf", "Hf", "Ir", "Ir", "Ir", "Ir", "Ir", "Ir", "Hf", "Hf", "Ir", "Ir", "Ir", "Ir", "Hf", "Hf", "Ir", "Ir", "Ir", "Ir", "Ir", "Ir", "Hf", "Hf", "Ir", "Ir", "Ir", "Ir", "Ir", "Ir", "Hf", "Hf", "Ir", "Ir", "Ir", "Ir", "Ir", "Ir", "Hf", "Hf", "Ir", "Ir"], "cartesian_positions_angstrom": [[6.192, 2.57, -15.47], [2.038, 2.571, -15.47], [4.107, 6.724, -15.486], [8.261, 6.724, -15.485], [8.258, 0.963, -14.701], [4.104, 0.962, -14.701], [6.199, 5.095, -14.58], [2.045, 5.095, -14.579], [6.14, 7.609, -13.786], [1.984, 7.608, -13.785], [-0.011, 3.45, -13.658], [4.144, 3.45, -13.658], [4.082, 6.066, -12.938], [8.234, 6.066, -12.938], [6.287, 1.719, -12.769], [2.134, 1.72, -12.769], [2.039, 4.082, -12.248], [6.193, 4.081, -12.248], [0.104, 0.355, -11.966], [4.255, 0.356, -11.966], [6.212, 6.438, -10.483], [2.058, 6.44, -10.484], [6.253, 1.926, -10.146], [2.099, 1.928, -10.145], [4.143, 6.22, -8.789], [8.297, 6.219, -8.789], [0.02, 2.101, -8.58], [4.175, 2.101, -8.58], [0.007, -0.043, -7.3], [8.311, 4.214, -7.28], [4.161, -0.042, -7.3], [4.157, 4.214, -7.28], [6.238, 8.292, -5.942], [6.235, 4.17, -5.932], [2.084, -0.017, -5.942], [2.08, 4.17, -5.932], [6.231, 6.231, -4.323], [6.231, 2.077, -4.323], [2.077, 6.231, -4.323], [2.077, 2.077, -4.323], [0.0, 6.231, -2.726], [8.308, 2.077, -2.726], [4.154, 6.231, -2.726], [4.154, 2.077, -2.726], [0.0, 0.0, -1.363], [8.308, 4.154, -1.363], [4.154, 0.0, -1.363], [4.154, 4.154, -1.363], [6.231, 8.308, 0.0], [6.231, 4.154, 0.0], [2.077, 0.0, 0.0], [2.077, 4.154, 0.0], [6.231, 6.231, 1.597], [6.231, 2.077, 1.597], [2.077, 6.231, 1.597], [2.077, 2.077, 1.597], [0.0, 6.231, 3.195], [8.308, 2.077, 3.195], [4.154, 6.231, 3.195], [4.154, 2.077, 3.195], [0.0, 0.0, 4.557], [8.308, 4.154, 4.557], [4.154, 0.0, 4.557], [4.154, 4.154, 4.557], [6.231, 8.231, 5.898], [6.231, 4.198, 5.949], [2.077, -0.077, 5.898], [2.077, 4.198, 5.949], [6.228, 2.028, 7.4], [2.074, 2.028, 7.4], [6.226, 6.243, 7.659], [2.072, 6.243, 7.659], [8.305, 2.026, 8.971], [4.151, 2.026, 8.971], [8.303, 6.556, 9.288], [4.149, 6.556, 9.288], [4.159, 4.254, 9.94], [0.005, 4.254, 9.94], [8.302, 1.51, 11.375], [4.148, 1.51, 11.375], [2.077, 3.822, 11.448], [6.231, 3.822, 11.448], [6.22, 7.61, 12.196], [2.066, 7.61, 12.196], [6.225, 1.693, 12.662], [2.071, 1.693, 12.662], [4.139, 5.659, 12.799], [8.293, 5.659, 12.8], [4.145, -0.015, 13.598], [8.299, -0.014, 13.598], [6.214, 4.21, 13.817], [2.06, 4.21, 13.817], [6.222, 6.698, 14.565], [2.067, 6.698, 14.565], [8.295, 2.546, 14.573], [4.141, 2.546, 14.573], [2.066, 0.932, 15.402], [6.22, 0.932, 15.402], [8.3, 5.079, 15.454], [4.146, 5.079, 15.454], [8.296, 7.595, 16.326], [4.142, 7.595, 16.326], [2.067, 3.423, 16.378], [6.222, 3.423, 16.378], [8.302, 1.8, 17.189], [4.148, 1.8, 17.189], [2.066, 5.945, 17.239], [6.22, 5.945, 17.239], [8.296, 4.31, 18.114], [4.142, 4.31, 18.114], [2.068, 0.154, 18.085], [6.222, 0.154, 18.085], [8.302, 6.824, 18.988], [4.148, 6.824, 18.988], [2.068, 2.663, 19.01], [6.222, 2.664, 19.009], [8.297, 1.027, 19.845], [4.143, 1.027, 19.845], [2.069, 5.187, 19.887], [6.223, 5.187, 19.887], [8.304, 3.55, 20.744], [4.15, 3.55, 20.745], [2.07, 7.701, 20.758], [6.224, 7.701, 20.757], [8.301, 6.06, 21.648], [4.146, 6.06, 21.648], [2.067, 1.908, 21.627], [6.221, 1.908, 21.627]]}, "structure_relaxed_in_r2scan": {"lattice_angstrom": [[8.308, 0.0, 0.0], [0.0, 8.308, 0.0], [0.032, 1.845, 38.01]], "species": ["Ir", "Ir", "Ir", "Ir", "Hf", "Hf", "Ir", "Ir", "Ir", "Ir", "Ir", "Ir", "Hf", "Hf", "Ir", "Ir", "As", "As", "As", "As", "In", "In", "In", "In", "As", "As", "As", "As", "Ga", "Ga", "Ga", "Ga", "As", "As", "As", "As", "In", "In", "In", "In", "As", "As", "As", "As", "Ga", "Ga", "Ga", "Ga", "As", "As", "As", "As", "In", "In", "In", "In", "As", "As", "As", "As", "Ga", "Ga", "Ga", "Ga", "As", "As", "As", "As", "In", "In", "In", "In", "As", "As", "As", "As", "Ga", "Ga", "Ga", "Ga", "As", "As", "As", "As", "Ir", "Ir", "Hf", "Hf", "Ir", "Ir", "Ir", "Ir", "Ir", "Ir", "Hf", "Hf", "Ir", "Ir", "Ir", "Ir", "Hf", "Hf", "Ir", "Ir", "Ir", "Ir", "Ir", "Ir", "Hf", "Hf", "Ir", "Ir", "Ir", "Ir", "Ir", "Ir", "Hf", "Hf", "Ir", "Ir", "Ir", "Ir", "Ir", "Ir", "Hf", "Hf", "Ir", "Ir"], "cartesian_positions_angstrom": [[6.192, 2.547, -15.452], [2.038, 2.547, -15.452], [4.105, 6.695, -15.482], [8.259, 6.695, -15.483], [8.262, 0.928, -14.709], [4.107, 0.928, -14.709], [6.193, 5.08, -14.612], [2.039, 5.08, -14.613], [6.121, 7.576, -13.722], [1.968, 7.576, -13.722], [-0.024, 3.432, -13.724], [4.13, 3.432, -13.724], [4.075, 6.035, -12.957], [8.23, 6.035, -12.958], [6.284, 1.725, -12.784], [2.13, 1.724, -12.783], [2.031, 4.094, -12.3], [6.185, 4.094, -12.3], [0.081, 0.338, -11.98], [4.236, 0.337, -11.98], [6.223, 6.446, -10.498], [2.068, 6.445, -10.498], [6.255, 1.975, -10.162], [2.1, 1.975, -10.162], [4.155, 6.24, -8.775], [8.309, 6.24, -8.775], [0.021, 2.115, -8.581], [4.175, 2.115, -8.581], [0.01, -0.032, -7.302], [8.317, 4.232, -7.283], [4.164, -0.032, -7.302], [4.163, 4.232, -7.283], [6.24, 8.295, -5.939], [6.239, 4.171, -5.928], [2.086, -0.013, -5.939], [2.085, 4.171, -5.928], [6.231, 6.231, -4.323], [6.231, 2.077, -4.323], [2.077, 6.231, -4.323], [2.077, 2.077, -4.323], [0.0, 6.231, -2.726], [8.308, 2.077, -2.726], [4.154, 6.231, -2.726], [4.154, 2.077, -2.726], [0.0, 0.0, -1.363], [8.308, 4.154, -1.363], [4.154, 0.0, -1.363], [4.154, 4.154, -1.363], [6.231, 8.308, 0.0], [6.231, 4.154, 0.0], [2.077, 0.0, 0.0], [2.077, 4.154, 0.0], [6.231, 6.231, 1.597], [6.231, 2.077, 1.597], [2.077, 6.231, 1.597], [2.077, 2.077, 1.597], [0.0, 6.231, 3.195], [8.308, 2.077, 3.195], [4.154, 6.231, 3.195], [4.154, 2.077, 3.195], [0.0, 0.0, 4.557], [8.308, 4.154, 4.557], [4.154, 0.0, 4.557], [4.154, 4.154, 4.557], [6.231, 8.248, 5.897], [6.231, 4.215, 5.938], [2.076, -0.06, 5.897], [2.076, 4.215, 5.938], [6.226, 2.053, 7.417], [2.072, 2.053, 7.417], [6.227, 6.26, 7.651], [2.073, 6.26, 7.651], [8.303, 2.058, 8.999], [4.149, 2.058, 8.999], [8.304, 6.573, 9.251], [4.15, 6.573, 9.251], [4.149, 4.298, 9.964], [-0.005, 4.298, 9.964], [8.3, 1.51, 11.399], [4.146, 1.51, 11.399], [2.069, 3.841, 11.484], [6.223, 3.841, 11.484], [6.222, 7.587, 12.201], [2.068, 7.587, 12.201], [6.223, 1.682, 12.711], [2.068, 1.682, 12.711], [4.144, 5.662, 12.826], [8.299, 5.662, 12.826], [4.144, -0.01, 13.649], [8.298, -0.01, 13.649], [6.221, 4.195, 13.847], [2.067, 4.195, 13.847], [6.221, 6.69, 14.563], [2.067, 6.69, 14.563], [8.299, 2.543, 14.599], [4.145, 2.543, 14.599], [2.066, 0.915, 15.392], [6.221, 0.915, 15.392], [8.296, 5.075, 15.448], [4.142, 5.075, 15.448], [8.298, 7.59, 16.329], [4.143, 7.589, 16.329], [2.068, 3.397, 16.395], [6.222, 3.397, 16.395], [8.298, 1.789, 17.225], [4.144, 1.789, 17.225], [2.066, 5.936, 17.244], [6.22, 5.936, 17.244], [8.299, 4.296, 18.108], [4.145, 4.296, 18.108], [2.065, 0.143, 18.09], [6.219, 0.143, 18.09], [8.297, 6.806, 18.978], [4.143, 6.806, 18.978], [2.068, 2.653, 19.014], [6.222, 2.653, 19.014], [8.299, 1.001, 19.845], [4.144, 1.001, 19.845], [2.066, 5.169, 19.849], [6.221, 5.169, 19.849], [8.296, 3.521, 20.737], [4.142, 3.521, 20.737], [2.069, 7.678, 20.741], [6.224, 7.678, 20.741], [8.296, 6.026, 21.614], [4.142, 6.026, 21.614], [2.068, 1.876, 21.618], [6.222, 1.876, 21.618]]}}], "notes_on_the_results": {"notes": ["in cells 1 and 3 the two interfaces together are rich in the semiconductor's anions, as the search could choose among a face's endings and add atoms; a real contact with fewer to draw on could have another barrier", "at electron barriers under 0.17 eV the Fermi level is inside r²SCAN's own conduction band, whose electrons may hold the barrier up", "the search could add or remove atoms at the chemical potentials given, as if from a reservoir, and the interface energy includes what that gained; had the two crystals been their only source, with pure elements left over or the alloy's proportions shifted, the same cells would give 1.14 J/m², or less if those elements reacted in turn", "along (001) this ordered alloy is a stack of pure planes, and the search tried only three of each face's four endings, so which parent compound's layer meets the contact, and a surplus of up to a plane, may come from that limit or from only a slight preference", "the calculated gap is 0.2 to 0.4 eV narrower than the measured one"]}, "run_times": ["structure search with the learned potential PET-MAD, 8 runs (111 to 192 atoms): 618 to 1,217 s each on 16 vCPUs (AMD EPYC, Intel Xeon).", "r²SCAN relaxation in our DFT code, 3 runs (124 to 150 atoms): 210 to 810 s each on 16 vCPUs (AMD EPYC, Intel Xeon).", "r²SCAN single point in our DFT code (124 atoms): 597 s on 16 vCPUs (AMD EPYC).", "r²SCAN single point in our DFT code (150 atoms): 182 s on 60 vCPUs (AMD EPYC).", "r²SCAN single point in our DFT code (128 atoms): 349 s on 16 vCPUs (AMD EPYC)."]}